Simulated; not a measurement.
{"formula": "Ca5(BO3)3F", "space_group": "Cm", "property": "point defect", "of": {"defect": "Si on B's site", "site": ["B", "4b", 0.4194, 0.304, 0.0495]}, "method": {"name": "r²SCAN supercell at one k-point, searched from several starting structures in PBEsol, corrected for its size, and set against HSE06's band edges", "program": "VASP 6.6.1, with our DFT code for the band edges and the permittivity, and pydefect 0.10.1 for the correction"}, "notes": ["Charges from +1 to −1 were calculated, in a supercell of 72 atoms whose images lie 9.7 Å apart. There, at one mean-value k-point, away from Γ, VASP relaxed nine defect structures with PBEsol, and then, with r²SCAN, the best at each charge that the defect held. A relaxation stops, often at its first step in the second functional, once it is predicted to gain under 4 meV more in the first or 8 meV in the second, and that gain is counted. One that runs out of steps may have up to 50 meV left. The size correction (after Kumagai and Oba) uses a static permittivity of 7.2 to 14.9 by axis. Of two sites it is on the one that is lowest at a charge of +1, by 1.61 eV in PBEsol. Its other charges were started only there, and on another site its levels may differ.", "The remaining notes are on the crystal's structure and ground state.", "The gap in r²SCAN is typically 20 to 30% too narrow, by our tests."], "caution": "Some of these results are doubtful; see the notes after them.", "values": {"host_band_gap_eV": 6.04, "stable_charges": [1, -1], "transition_levels": [{"charges": "+1/-1", "above_valence_band_eV": 4.74, "below_conduction_band_eV": 1.3}], "formation_energy_with_fermi_level_at_valence_band_top_eV": {"+1": -2.78, "0": 2.33, "-1": 6.7}, "formation_energy_with_fermi_level_in_mid_gap_eV": 0.24, "growth_for_these_energies": {"favours_the_defect": "most", "chemical_potentials_from_elements_at_0_K_eV": {"Si": -0.52, "B": -0.23}, "in_equilibrium_with": ["solid CaF₂ from the Materials Project", "solid Ca₃(BO₃)₂ from the Materials Project", "solid CaB₆ from the Materials Project", "solid Ca₂SiO₄ from the Materials Project", "solid Ca₄Si₂O₇F₂ from the Materials Project"]}, "capture_of_a_carrier": {"charge_before": -1, "captures": "hole", "zero_phonon_line_eV": 4.37, "relaxation_energy_eV": 1.62, "mean_phonon_energy_meV": 74, "huang_rhys_factor": null, "classical_barrier_to_nonradiative_capture_eV": 1.17, "emission_peak_if_radiative_eV": 2.75, "emission_width_at_300_K_eV": 0.86}}, "structure": {"cell": {"a": 8.122, "b": 16.041, "c": 3.534, "beta": 100.77}, "sites": [["Ca", "2a", 0, 0, 0], ["Ca", "4b", 0.112, 0.3824, 0.2933], ["Ca", "4b", 0.235, 0.1783, 0.6357], ["B", "2a", 0.3542, 0, 0.6758], ["B", "4b", 0.4194, 0.304, 0.0495], ["O", "2a", 0.1822, 0, 0.5869], ["O", "4b", 0.0569, 0.1453, 0.06], ["O", "4b", 0.2639, 0.3272, 0.8476], ["O", "4b", 0.4321, 0.2282, 0.2368], ["O", "4b", 0.4413, 0.0742, 0.7212], ["F", "2a", 0.7952, 0, 0.3928]], "relaxed_in": "r²SCAN", "starting_structure": "a measured one from the Crystallography Open Database"}, "ground_state": {"method": "r²SCAN", "program": "our DFT code", "energy_above_hull_meV_per_atom": 4, "magnetic_order": "none"}, "notes_on_the_results": {"notes": ["Aligned by the mean electrostatic potential, HSE06's valence-band top lies 0.81 eV below r²SCAN's, and its conduction-band bottom 0.34 eV above r²SCAN's, whose gap is 4.90 eV with the supercell's settings. Unless it is said below, a deep level stays put while those edges move, so its depth changes by that edge's shift.", "The level (+1/−1) takes more than one electron at once (negative U), and there the charge 0 lies 0.37 eV higher.", "At a charge of +1, it has 4 O at 1.60 to 1.72 Å, where B had 3 O at 1.38 Å, and lies 0.5 Å off the site, and one O atom has moved 0.9 Å towards the defect's site. At a charge of −1, it has 3 O at 1.66 to 1.68 Å, where B had 3 O at 1.38 Å, and lies 0.5 Å off the site, and one O atom has moved 0.8 Å off its site.", "These energies put the crystal 4 meV per atom above its competing phases of other formulas, which is within the functional's error, so it is taken as level with them, which narrows the chemical potentials' range or fixes them.", "At a charge of −1 the defect can capture a hole from the valence-band top, which frees 4.37 eV. The atoms then move, by 11.4 amu^½ Å in mass-weighted distance, and give 1.62 eV to phonons, so the emission peaks at 2.75 eV. Of that relaxation, 0.50 eV is the correction for the cell's size, mostly for the ions' polarisation beyond it. The motion and its forces are only those within the cell. By the forces that set off that motion, the phonons' mean energy is 74 meV, and so the Huang–Rhys factor is 22. That makes the band 0.81 eV wide at half its height in the cold, and 0.86 eV at 300 K. The two states' parabolas cross 1.2 eV up, which is the classical barrier to capture without light. Any error in HSE06's gap passes into these energies. This capture is at the level (0/−1), 4.37 eV above the valence-band top and 1.67 eV below the conduction-band bottom. That isn't among the levels above, since the state at a charge of 0 misses being stable by 0.37 eV where it comes nearest. In that state, with one unpaired electron and 42% of the atoms' spin on one B, it has 4 O at 1.60 to 1.68 Å, where B had 3 O at 1.38 Å, and lies 0.4 Å off the site, and one O atom has moved 1.0 Å towards the defect's site. Stiff modes rule the phonons' mean energy, and far softer ones the atoms' motion, so that Huang–Rhys factor can't be trusted. The hole is taken from its band's edge, though by this method it first traps itself in this crystal, by 1.04 eV, which would lower the zero-phonon line by as much. In our tests in GaN, this method's emission peaks were 0.15 to 0.9 eV too low.", "F₂ and O₂ are taken as no richer than at 1000 K and 1 bar, and all else is at 0 K. With the Fermi level less than 2.78 eV above the valence-band top its energy is below zero, so it would form until it had pushed the Fermi level back.", "Only the nearest neighbours are listed, so longer bonds may be left out. HSE06 often makes so wide a gap too narrow, by a few tenths of an eV or, in the widest, by over 2 eV, so levels may lie further from one edge or both than is given, and one just inside the true gap may be missed. The edges' error also passes into the formation energies of charged states, and of those with a shallow or localised carrier."], "on_the_method": {"known_error": "Twenty donors' levels were 0.15 eV from measured ones on average, but the seven deeper than 0.1 eV were 0.4 off and the worst 1.4; formation energies were 0.5 eV off for Schottky and Frenkel pairs, nearly all in halides, and a like calculation of neutral oxygen vacancies was 0.8 eV off."}}, "run_times": {"this_property": ["Our DFT code, r²SCAN single point (18 atoms, 48 k-points): 20 s on 4 vCPUs (Intel Xeon).", "Our DFT code, HSE06 single point with band energies (18 atoms, 24 k-points, bands at 1 k-point): 33 s on 16 vCPUs (AMD EPYC).", "Our DFT code, r²SCAN single point with band energies (18 atoms, 81 k-points, bands at 4 k-points): 35 s on 4 vCPUs (Intel Xeon).", "Our DFT code, r²SCAN DFPT Γ-point phonons, permittivity and Born charges with their ground state (18 atoms, 48 k-points, further k-points of its own for the field's response): 5 s on one H100 GPU.", "pydefect, finite-size charge corrections, 9 runs: 2 to 3 s each on 4 vCPUs, summing to 21 s.", "Its runs, timed or not, include those on the perfect crystal, and any on an element, but not those behind its hull of competing phases."]}}